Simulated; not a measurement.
{"formula": "Hf3Ga5", "space_group": "Cmcm", "property": "electric field gradients and quadrupole couplings", "method": {"name": "r²SCAN", "program": "dft", "known_error": "In our tests on 74 crystals, 83 quadrupole couplings of various elements lay typically 10% from the measured ones, and within 25% four times in five, though small ones can be far off."}, "notes": ["The gradients are for atoms at rest. Vzz is the tensor's principal value of largest size. A coupling is the size of eQVzz/h, for the isotope's tabulated quadrupole moment Q (Stone, IAEA, INDC(NDS)-0833, 2021). A site's number counts its element's sites in the structure's order.", "Spin–orbit coupling is left out, which can move the gradients at and beside Hf. In our tests it moved some heavy elements' by next to nothing, and Bi's in Bi₂Se₃ by over half."], "caution": "Some of these results are doubtful; see the notes after them.", "values": {"sites": {"Hf1": {"Vzz_1e21_V_per_m2": -2.62, "asymmetry": 0.24, "isotope": "177Hf", "quadrupole_coupling_size_MHz": 213, "highest_NQR_line_MHz": 45.4}, "Hf2": {"Vzz_1e21_V_per_m2": 5.46, "asymmetry": 0.86, "isotope": "177Hf", "quadrupole_coupling_size_MHz": 445, "highest_NQR_line_MHz": 87.8}, "Ga1": {"Vzz_1e21_V_per_m2": -2.4, "asymmetry": 0.38, "Vzz_axis": "along c", "isotope": "69Ga", "quadrupole_coupling_size_MHz": 9.92, "highest_NQR_line_MHz": 5.08}, "Ga2": {"Vzz_1e21_V_per_m2": 5.08, "asymmetry": 0.69, "Vzz_axis": "towards a neighbouring Ga", "isotope": "69Ga", "quadrupole_coupling_size_MHz": 21.0, "highest_NQR_line_MHz": 11.3}, "Ga3": {"Vzz_1e21_V_per_m2": 3.57, "asymmetry": 0.16, "Vzz_axis": "towards a neighbouring Ga", "isotope": "69Ga", "quadrupole_coupling_size_MHz": 14.8, "highest_NQR_line_MHz": 7.41}}}, "structure": {"cell": {"a": 8.742, "b": 7.011, "c": 8.984}, "sites": [["Hf", "4c", 0, 0.1392, 0.25], ["Hf", "8e", 0.2955, 0, 0], ["Ga", "4c", 0, 0.5208, 0.25], ["Ga", "8f", 0, 0.182, 0.5504], ["Ga", "8g", 0.2092, 0.79, 0.25]], "relaxed_in": "r²SCAN", "starting_structure": "a calculated one, made by putting other elements into a structure from the Materials Project or the Crystallography Open Database and relaxing it with the learned potential PET-OMat"}, "ground_state": {"method": "r²SCAN", "program": "dft", "energy_above_hull_meV_per_atom": 16, "magnetic_order": "none"}, "notes_on_the_results": {"notes": ["By Löwdin's projections, Ga1's p orbital along the axis of Vzz holds 0.81 electrons, and the two across it 0.72 each on average; Ga2's p orbital along the axis of Vzz holds 0.69 electrons, and the two across it 0.82 each on average; Ga3's p orbital along the axis of Vzz holds 0.70 electrons, and the two across it 0.81 each on average. These counts move charge from anions to cations, so they compare only between sites with like neighbours, and to about 0.03 electron. In our tests an imbalance of under 0.2 electron followed the gradient poorly.", "At Hf1 and Hf2, a coarser mesh of k-points may change the gradient by up to a quarter, or by 0.04 × 10²¹ V/m² where it is small.", "Where the asymmetry is near 1, Vzz's sign and axis say little."]}, "run_times": {"this_property": ["r²SCAN single point with electric field gradients, 2 runs (16 atoms): 34 s (360 k-points) and 36 s (768 k-points) on 16 vCPUs (Intel Xeon).", "r²SCAN single point (16 atoms, 360 k-points): 37 s on 16 vCPUs (Intel Xeon).", "Together these used 29 vCPU-minutes."]}}